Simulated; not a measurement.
{"formula": "NiAsS", "space_group": "Pca2_1", "property": "magnetic ground state among collinear orders", "method": {"name": "r²SCAN", "program": "dft", "known_error": "On metals of V to Ni other than oxides and halides in our tests, it told rightly whether a magnet has a net moment or is an antiferromagnet in 82 of 96, made strong magnets' net moments 14% too large on average, and gave moments to 13 of 22 that have no magnetic order. Its competing phases and elements may have used any of our builds. Put on one zero, their energies agreed within 0.13 meV per atom in nine of ten, but about one magnetic run in fifty ended in another state."}, "notes": ["The moments are spins alone, and a site's is that within a sphere whose radius is about 0.4 of its atom's shortest bond.", "Moments that are too large can reverse the polarisation's sign, as they do in iron.", "In our tests r²SCAN made most magnetic metals' net moments too large, a few by over half. A weak moment can be several times too large, and even a large one may not be real."], "caution": "Some of these results are doubtful; see the notes after them.", "values": {"magnetic_order": "ferromagnetic", "kind_of_order_is_decided_in_this_method": false, "net_moment_μB_per_formula_unit": 0.72, "magnetisation_T": 0.18, "site_moments_μB": {"Ni": 0.62, "S": 0.09}, "spin_polarisation_at_fermi_level_percent": -42, "list_of_orders": [{"order": "parallel spins", "energy_meV_per_magnetic_atom": 0}, {"order": "spins opposed in all of the Ni–Ni pairs at 3.96 Å, none at 3.98 Å and all at 6.88 Å", "energy_meV_per_magnetic_atom": 1.2}, {"order": "spins opposed in half of the Ni–Ni pairs at 3.96 Å, all at 3.98 Å and half at 6.88 Å (0.4 μB on Ni)", "energy_meV_per_magnetic_atom": 9.6}, {"order": "spins opposed in 1/4 of the Ni–Ni pairs at 3.96 Å, half at 3.98 Å and all at 6.88 Å (0.4 μB on Ni)", "energy_meV_per_magnetic_atom": 11.4}]}, "structure": {"cell": {"a": 5.69, "b": 5.712, "c": 5.685}, "sites": [["Ni", "4a", 0.0056, 0.241, 0], ["As", "4a", 0.1172, 0.6317, 0.1154], ["S", "4a", 0.1135, 0.1348, 0.385]], "relaxed_in": "r²SCAN", "starting_structure": "a calculated one from the Alexandria database"}, "ground_state": {"method": "r²SCAN", "program": "dft", "energy_above_hull_meV_per_atom": 0}, "notes_on_the_results": {"notes": ["By their coarse meshes of k-points, the list's energies can be several meV off.", "The polarisation is averaged over about 0.1 eV, and is negative since it favours the minority spin.", "The magnetic order is undecided, since the lowest states are too close to rank with confidence. One of them has opposed spins and no net moment, and the values are for another.", "This is the lowest state found from 18 collinear starts. The list's distances and energies, per Ni, are from rougher runs with fewer k-points, on the structure relaxed from parallel spins. With the two compared states relaxed and with the full k-points, the best other state lies 0.3 meV per Ni higher. The best other state turns over less often than the simplest orders do, as with two layers up and two down, or unevenly, as with one spin in four. None of those simplest orders was found below the state without moments. Against parallel spins, that lies at +16.3 meV per Ni with the full k-points. The list leaves out further states, from +14.8 up.", "It isn't a half-metal: the minority spin has a gap of 0.96 eV, but the Fermi level lies 0.26 eV above it."]}}